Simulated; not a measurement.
{"title": "HF replacing OH on (*O)₂SiF(OH), with H₂O as the proton's relay, on α-quartz SiO₂(0001) with 9.7 geminal silanols per nm²", "sort": "exchange of an end group", "process": "chemical etching, by neutral molecules or atoms in a vacuum, with no ions, light or solvent", "equation": "(*O)₂SiF(OH) + HF(g) + H₂O(g) → (*O)₂SiF₂ + H₂O(g) + H₂O(g)", "notation": "A star marks an atom that is bound to the rest of the solid, a dot a dangling bond, and (g) one molecule or atom in the gas.", "surface": "α-quartz SiO₂(0001) with 9.7 geminal silanols per nm². On the reacting Si atom, F took the place of OH.", "molecules": ["HF, hydrogen fluoride", "H₂O, water"], "series": [{"series": "A molecule breaks one of a surface atom's bonds (the etchant: HF; the surface: α-quartz SiO₂(0001) with 9.7 geminal silanols per nm²; the site: 1; the bond: to OH; the atom's end groups: F(OH); the atom's bonds to the solid: 2)", "what_changes": "the proton's relay", "here": "H₂O"}, {"series": "A molecule breaks one of a surface atom's bonds (the etchant: HF; the proton's relay: H₂O; the surface: α-quartz SiO₂(0001) with 9.7 geminal silanols per nm²; the site: 1; the atom's bonds to the solid: 2; the kind of bond: an end group's)", "what_changes": "the atom's end groups", "here": "F(OH), bond to OH"}, {"series": "A molecule breaks one of a surface atom's bonds (the etchant: HF; the proton's relay: H₂O; the atom's end groups: F(OH); the atom's bonds to the solid: 2; the kind of bond: an end group's)", "what_changes": "the surface and its site", "here": "α-quartz SiO₂(0001) with 9.7 geminal silanols per nm²; site 1; (*O)₂SiF(OH); bond to OH"}], "method": {"slab": "The slab was cut from the bulk crystal, with five planes of Si. Its lowest layers are held at the bulk's places, and their cut bonds are capped with OH. Its top was annealed with the learned potential PET-MAD-S 1.6, and r²SCAN+rVV10 then chose among several forms. For this record DFT relaxed all but the 56 held atoms of the slab's 146 (Si₃₅H₂₇O₈₃F), in a periodic cell of 12.88 by 12.88 Å at 120° (1.44 nm²) that is 25 Å high. The cell's sides and the held atoms' places were set beforehand, with our DFT code, another plane-wave PAW code.", "dft": "Plane-wave PAW DFT in VASP 6.6.1, with a cutoff of 500 eV, the Γ point alone, Gaussian smearing of 0.01 eV and a dipole correction. Each gas is one molecule in a box, at the same cutoff. The PAW datasets are VASP's F_GW_new, H_GW, O_GW_new and Si, whose projectors are applied in real space on slabs. Structures were converged on r²SCAN+rVV10's own forces, to 0.03 eV/Å unless a doubt says otherwise, by our optimiser, in which a learned potential only chooses the next point. Each energy is then a single point from a fresh start, with its total moment held at a whole number. Where a closed shell on a slab had orbitals that polarise easily, or a narrow gap, a start with opposed moments was tried too, and a triplet if that won, if the gap was narrow or, in r²SCAN+rVV10, if one atom had filled and empty levels close together. A molecule with a small gap was tried at other total moments. Other methods began from r²SCAN+rVV10's moments, and on a slab kept an open shell's total. The lowest state is given, and that search can miss a lower one. The values in HSE06-D3(BJ), rev-vdW-DF2 and RPBE are such single points on r²SCAN+rVV10's structures, and not those methods' own minima or saddles. RPBE has no dispersion term, so can put a state that dispersion binds, as it does a large adsorbed molecule, far too high. The values on a finer k-mesh are single points on the same structures. Short launches in RPBE start each run, seed its spins, and print the charges of r²SCAN+rVV10's orbitals, which they then hold still. Their energies and forces, of which VASP can warn, aren't used. HSE06's exact exchange is on VASP's coarser grid (PRECFOCK = Fast), which by an estimate puts about 1% of such cases off by 0.02 to 0.05 eV, or over 10% of a small value.", "search": "Paths were searched with the potential PET-MAD (PET-MAD-S 1.6, learned from r²SCAN without spin), with D3(BJ) added. From 1 choice of reacting atoms it relaxed 179 poses with the bonds half made, tried to climb from 29 of them to saddles, and drove the bonds from 16 other starts, and found 35 paths, repeats included. 9 of the lowest paths were then tried in DFT. The record gives one that runs downhill from the gas if there is one, and otherwise the lowest, preferring those without side reactions. Each saddle has a negative curvature in DFT, and was followed down on both sides. A lower path, or another reaction altogether, may exist. Any barrier between the gas and the path's start wasn't searched for in DFT. Beside those counts, a second search from 40 new starts, with another learned potential, offered DFT two further paths. The lowest product was also sought by a second search, from new starts. Adsorbed forms were then sought again, by 236 relaxations on PET-MAD, this time also keeping those in which a proton passes to a base. DFT relaxed none of the new forms.", "clusters": "A value “on a cluster” is the slab's in HSE06-D3(BJ), plus the named method's less HSE06-D3(BJ)'s on H6F2O4Si, which is cut from each structure around the reacting atoms, with H on its 2 cut bonds. A gas is its own cluster. Those runs are PySCF's, all-electron and scalar-relativistic (X2C), with density fitting and no counterpoise correction. The functionals are in x2c-TZVPPall with added diffuse functions, and the VV10 and rVV10 terms are evaluated on densities that were converged without them. CCSD(T) is on restricted Hartree–Fock orbitals in x2c-TZVPPall, with a frozen core, and without the empty natural orbitals that MP2 and HSE06 hardly fill. MP2 adds those orbitals and the step to x2c-QZVPPall with diffuse functions, without extrapolating. Whatever the cluster leaves out, such as most of a molecule's binding by dispersion, stays the hybrid's. As a test of the cut, the change from r²SCAN+rVV10 to HSE06-D3(BJ) in the barrier differs by 0.04 eV between cluster and slab, or 5% of that value. In six steps of deposition, ωB97M-V's values on a cluster lay a mean 0.07 eV (6%) from its values on the whole slab in our DFT code, mostly binding more, and 0.19 eV (25%) for one adsorption.", "zero_point_terms": "They are harmonic, from the vibrations of 11 atoms at and around the reacting bonds, with all the others held. DFT's are from central differences of 0.03 Å, which soften the turning of an X–H, so that a free H₂'s or HF's reads up to about 200i cm⁻¹. "}, "known_errors": ["Where 17 saddles from the same search were set against experiments, mostly for small molecules on silicon and metals, r²SCAN+rVV10's energy from the gas was off by 0.38 eV on average (70% of their mean size), and too low in 16. Against seven measured activation energies of eliminations from silanes, halodisilanes and germanes in the gas, r²SCAN+rVV10 with zero-point terms was off by 0.18 eV on average (8%), and missed our mark on the changes between like reactions (0.28 eV off, or about 100% of their mean size). On those molecules ωB97M-V (7%) and CCSD(T) (5%) met our marks. The highest step of one atom's removal didn't predict the measured activation energies of eight whole etches of Si and SiO₂, and missed our mark. Three of those, all by halogens or their atoms, had a stage for which no path to a stable product was found, and the other five were off by 0.8 eV on average (about 80%). These checks, and any counts of repeated searches, are from calculations in our DFT code, another code. The quickest 26 of 28 steps that were searched afresh in both codes had the same sort of outcome, though in one a search found only a part of the path. Their r²SCAN+rVV10 barriers and other energies differed by a mean 0.018 eV (under 2%), and by at most 0.05 eV but for two reaction energies (0.13 and 0.28 eV), whose searches probably found different products. The other 2 weren't compared.", "In a random 44 steps with a whole barrier, a harder search from another seed moved that by a mean 0.04 eV (3%), and lowered no highest saddle by over 0.05 eV, but in two it found only a barrier 0.3 or 0.5 eV (5 or 48%) higher. Of eight with a partial or stray path, it lowered one by 1.05 eV (75% of those barriers' mean). Of 11 with no barrier, it gave a saddle in one. ", "Energies are electronic ones, extrapolated to no smearing, with no zero-point, thermal or entropy terms and no spin–orbit coupling. They hold for this slab and coverage, and the slab's size wasn't varied for this case.", "A lower adsorbed form may still lie nearby. "], "reacting_bonds": {"mechanism_searched": "The reacting Si atom gains F, and the O atom from which it parts gains H. The proton goes by way of H₂O, which takes it and gives up one of its own.", "site_and_mechanism": "by a relay", "bonds_to_form": ["Si85–F147", "O149–H148", "O138–H150"], "bonds_to_break": ["F147–H148", "O149–H150", "Si85–O138"]}, "outcome": "Two saddles were found on the path. The step's largest rise is from the adsorbed complex to the products apart.", "values": [{"quantity": "barrier", "definition": "The energy of saddle 1 less that of the adsorbed complex. It's the path's largest rise from a minimum to a later saddle. The path itself starts 0.07 eV above the latter, and no barrier between those two was calculated.", "eV": {"r²SCAN+rVV10": 0.82, "CCSD(T) on a cluster": 1.06, "HSE06-D3(BJ)": 1.01, "rev-vdW-DF2": 0.85, "RPBE": 1.22, "ωB97M-V on a cluster": 0.97, "r²SCAN+rVV10 on a finer k-mesh": 0.82}, "agreement": "The slab's 3 methods with dispersion span 0.19 eV, or 23% of r²SCAN+rVV10's value.", "zero_point_term_to_add_eV": {"r²SCAN+rVV10": -0.03}}, {"quantity": "saddle's energy from the gas", "definition": "The energy of saddle 1 less that of the reactants apart. It's negative where the saddle lies below the gas's level.", "eV": {"r²SCAN+rVV10": -0.3, "CCSD(T) on a cluster": 0.16, "HSE06-D3(BJ)": -0.02, "rev-vdW-DF2": -0.18, "RPBE": 0.69, "ωB97M-V on a cluster": 0.0, "r²SCAN+rVV10 on a finer k-mesh": -0.3}, "agreement": "The slab's 3 methods with dispersion agree on the sign, and span 0.28 eV, or 93% of r²SCAN+rVV10's value. RPBE, without dispersion, has the opposite sign to r²SCAN+rVV10. CCSD(T) on a cluster has the opposite sign to r²SCAN+rVV10.", "zero_point_term_to_add_eV": {"r²SCAN+rVV10": 0.16}}, {"quantity": "reverse barrier", "definition": "The energy of saddle 1 less that of the path's end. It's the largest such rise on the way back from the path's end.", "eV": {"r²SCAN+rVV10": 0.8, "CCSD(T) on a cluster": 1.11, "HSE06-D3(BJ)": 0.92, "rev-vdW-DF2": 0.76, "RPBE": 1.18, "ωB97M-V on a cluster": 0.95, "r²SCAN+rVV10 on a finer k-mesh": 0.8}, "agreement": "The slab's 3 methods with dispersion span 0.16 eV, or 20% of r²SCAN+rVV10's value.", "zero_point_term_to_add_eV": {"r²SCAN+rVV10": -0.03}}, {"quantity": "largest rise", "definition": "Each method's own largest rise from one state to a later one, between the reactants and the products, among the states that it calculated. In r²SCAN+rVV10 it's from the adsorbed complex to the products apart.", "eV": {"r²SCAN+rVV10": 1.21, "CCSD(T) on a cluster": 1.06, "HSE06-D3(BJ)": 1.16, "rev-vdW-DF2": 1.16, "RPBE": 1.22, "ωB97M-V on a cluster": 1.08, "r²SCAN+rVV10 on a finer k-mesh": 1.21}, "agreement": "The slab's 3 methods with dispersion span 0.05 eV, or 4% of r²SCAN+rVV10's value.", "zero_point_term_to_add_eV": {"r²SCAN+rVV10": -0.19}}, {"quantity": "adsorption energy", "definition": "The energy of the adsorbed complex less that of the reactants apart. It's negative where the gas binds, before it reacts. Only places near the reacting sites were searched.", "eV": {"r²SCAN+rVV10": -1.12, "CCSD(T) on a cluster": -0.9, "HSE06-D3(BJ)": -1.04, "rev-vdW-DF2": -1.03, "RPBE": -0.53, "ωB97M-V on a cluster": -0.97, "r²SCAN+rVV10 on a finer k-mesh": -1.12}, "agreement": "The slab's 3 methods with dispersion agree on the sign, and span 0.09 eV, or 8% of r²SCAN+rVV10's value. RPBE, without dispersion, has the same sign as r²SCAN+rVV10.", "zero_point_term_to_add_eV": {"r²SCAN+rVV10": 0.19}}, {"quantity": "reaction energy", "definition": "The energy of the products apart less that of the reactants apart. It's negative where the step releases energy. The surface after was relaxed from this path's end, and may not be in its lowest form.", "eV": {"r²SCAN+rVV10": 0.09, "CCSD(T) on a cluster": 0.09, "HSE06-D3(BJ)": 0.12, "rev-vdW-DF2": 0.12, "RPBE": -0.08, "ωB97M-V on a cluster": 0.11, "r²SCAN+rVV10 on a finer k-mesh": 0.09}, "agreement": "The slab's 3 methods with dispersion agree on the sign, and span 0.03 eV. RPBE, without dispersion, has the opposite sign to r²SCAN+rVV10.", "zero_point_term_to_add_eV": {"r²SCAN+rVV10": 0.0}}, {"quantity": "reaction energy before anything leaves", "definition": "The energy of the path's end less that of the reactants apart.", "eV": {"r²SCAN+rVV10": -1.09, "CCSD(T) on a cluster": -0.95, "HSE06-D3(BJ)": -0.94, "rev-vdW-DF2": -0.95, "RPBE": -0.49, "ωB97M-V on a cluster": -0.95, "r²SCAN+rVV10 on a finer k-mesh": -1.09}, "agreement": "The slab's 3 methods with dispersion agree on the sign, and span 0.15 eV, or 14% of r²SCAN+rVV10's value. RPBE, without dispersion, has the same sign as r²SCAN+rVV10.", "zero_point_term_to_add_eV": {"r²SCAN+rVV10": 0.19}}, {"quantity": "desorption energy of what leaves", "definition": "The energy of the products apart less that of the path's end. It includes the surface's relaxation afterwards, and no barrier to it was searched for.", "eV": {"r²SCAN+rVV10": 1.19, "CCSD(T) on a cluster": 1.04, "HSE06-D3(BJ)": 1.06, "rev-vdW-DF2": 1.07, "RPBE": 0.41, "ωB97M-V on a cluster": 1.06, "r²SCAN+rVV10 on a finer k-mesh": 1.19}, "agreement": "The slab's 3 methods with dispersion agree on the sign, and span 0.13 eV, or 11% of r²SCAN+rVV10's value. RPBE, without dispersion, has the same sign as r²SCAN+rVV10.", "zero_point_term_to_add_eV": {"r²SCAN+rVV10": -0.19}}], "rate_constants": {"about": "log₁₀ of rates in s⁻¹ over one saddle at one site, by harmonic transition-state theory. Each takes its method's energies, and r²SCAN+rVV10's quantum vibrations of the atoms that the zero-point terms cover, with those under 50 cm⁻¹ raised to that. The spread is that of the methods with dispersion. It isn't the whole error, since tunnelling, other paths, anharmonic motion and the other atoms' entropy are left out. None is given where a barrier is too low for the theory, or from a molecule that the method binds by under 3kT. They haven't been checked against measurements, and aren't rates of growth or etching.", "tables": [{"of": "From the adsorbed complex over saddle 1. The molecule can desorb instead, so this doesn't rank gases by how readily they react. The products lie above this saddle, so the whole step can be far slower.", "rates": [{"celsius": 25, "log10_per_second": {"r²SCAN+rVV10": -1.1, "CCSD(T) on a cluster": -5.1, "HSE06-D3(BJ)": -4.3, "rev-vdW-DF2": -1.5, "RPBE": -7.8, "ωB97M-V on a cluster": -3.5}, "spread_in_decades": 4.0}, {"celsius": 250, "log10_per_second": {"r²SCAN+rVV10": 4.7, "CCSD(T) on a cluster": 2.4, "HSE06-D3(BJ)": 2.9, "rev-vdW-DF2": 4.5, "RPBE": 0.9, "ωB97M-V on a cluster": 3.3}, "spread_in_decades": 2.3}, {"celsius": 600, "log10_per_second": {"r²SCAN+rVV10": 7.8, "CCSD(T) on a cluster": 6.4, "HSE06-D3(BJ)": 6.7, "rev-vdW-DF2": 7.6, "RPBE": 5.5, "ωB97M-V on a cluster": 7.0}, "spread_in_decades": 1.4}]}, {"of": "Backwards from the path's end over saddle 1. The molecule can desorb instead, so this doesn't rank gases by how readily they react.", "rates": [{"celsius": 25, "log10_per_second": {"r²SCAN+rVV10": -1.6, "CCSD(T) on a cluster": -6.9, "HSE06-D3(BJ)": -3.6, "rev-vdW-DF2": -1.1, "RPBE": -8.1, "ωB97M-V on a cluster": -4.2}, "spread_in_decades": 5.8}, {"celsius": 250, "log10_per_second": {"r²SCAN+rVV10": 3.5, "CCSD(T) on a cluster": 0.5, "HSE06-D3(BJ)": 2.4, "rev-vdW-DF2": 3.9, "RPBE": -0.2, "ωB97M-V on a cluster": 2.1}, "spread_in_decades": 3.4}, {"celsius": 600, "log10_per_second": {"r²SCAN+rVV10": 6.2, "CCSD(T) on a cluster": 4.4, "HSE06-D3(BJ)": 5.5, "rev-vdW-DF2": 6.4, "RPBE": null, "ωB97M-V on a cluster": 5.3}, "spread_in_decades": 2.0}]}]}, "notes": ["Where two minima follow each other on the path, the saddle between them wasn't located. They can differ in conformation or in bonding.", "A separate search over sites and conformers found no product of this equation alone that lies more than 0.05 eV below this path's."], "states": {"about": "All of these are r²SCAN+rVV10's, unless a key names another method. An atom's number is its place in the cell, and a bonded neighbour is any atom within about 1.3 times the sum of the covalent radii, which at a saddle can be a mere contact. Energies count from the surface before the step, with any arriving gas far away. An imaginary wavenumber is from DFT's curvature along a direction that the optimiser's model gave, so its size is roughly a lower limit. Stiff vibrations are the harmonic ones above 1300 cm⁻¹, of the atoms around the reacting bonds alone. A slab's gap and edges are those of the whole thin slab at its k-points, surface states and underside included, so they aren't the material's own. Where a molecule has no bound empty level, its LUMO is a state of its box. The dipole is the whole cell's, and is positive where its positive end is on top. Bader's charges are from VASP's smooth valence density, in basins that critic2 found, and in tests lay up to 0.23 e from those of our DFT code (about 6% of Si's, and 10% of H's). ", "in_order": [{"state": "the surface before the step", "is": "a minimum", "lengths_Å": {"Si85–O138": 1.61}, "stiff_vibrations_per_cm": [3322], "bonded_neighbours_Å": {"Si85": "F146 1.59, O138 1.61, O78 1.61, O77 1.61", "O138": "H145 0.99, Si85 1.61"}, "bader_charges_e": {"Si85": 3.25, "O138": -1.52}, "gap_eV": {"r²SCAN+rVV10": 6.26, "HSE06-D3(BJ)": 7.45}, "band_edges_from_the_vacuum_eV": {"r²SCAN+rVV10": {"highest_filled": -8.19, "lowest_empty": -1.93}, "HSE06-D3(BJ)": {"highest_filled": -9.12, "lowest_empty": -1.67}}, "dipole_e_Å": -0.08}, {"state": "the first arriving gas", "is": "a molecule of HF", "lengths_Å": {"F147–H148": 0.92}, "stiff_vibrations_per_cm": [4055], "bonded_neighbours_Å": {"F147": "H148 0.92", "H148": "F147 0.92"}, "bader_charges_e": {"F147": -0.77, "H148": 0.77}, "homo_lumo_gap_eV": {"r²SCAN+rVV10": 9.72, "HSE06-D3(BJ)": 10.73}}, {"state": "the second arriving gas", "is": "a molecule of H₂O", "lengths_Å": {"O149–H150": 0.96}, "stiff_vibrations_per_cm": [1629, 3778, 3882], "bonded_neighbours_Å": {"O149": "H150 0.96, H151 0.96", "H150": "O149 0.96"}, "bader_charges_e": {"O149": -1.25, "H150": 0.62}, "homo_lumo_gap_eV": {"r²SCAN+rVV10": 7.19, "HSE06-D3(BJ)": 7.95}}, {"state": "the adsorbed complex", "is": "a minimum off the path, the lowest that was found with the gas whole, which may lie at another site", "energy_eV": -1.12, "lengths_Å": {"O149–H148": 1.36, "F147–H148": 1.03, "O149–H150": 0.98, "F147–H141": 1.56, "H151–O121": 1.78}, "stiff_vibrations_per_cm": [1388, 1679, 2122, 3246, 3464, 3544], "bonded_neighbours_Å": {"O121": "H127 0.98, Si87 1.62", "H141": "O134 1.00", "F147": "H148 1.03", "H148": "F147 1.03", "O149": "H150 0.98, H151 0.98", "H150": "O149 0.98", "H151": "O149 0.98"}, "bader_charges_e": {"O121": -1.5, "H141": 0.71, "F147": -0.8, "H148": 0.74, "O149": -1.29, "H150": 0.67, "H151": 0.68, "sum over the atoms from the gas": -0.01}, "gap_eV": {"r²SCAN+rVV10": 6.32, "HSE06-D3(BJ)": 7.52}, "dipole_e_Å": -0.31}, {"state": "the path's start", "is": "a minimum", "energy_eV": -1.05, "lengths_Å": {"Si85–F147": 4.3, "O149–H148": 1.48, "O138–H150": 2.99, "F147–H148": 0.98, "O149–H150": 0.98, "Si85–O138": 1.6}}, {"state": "saddle 1", "is": "a saddle", "energy_eV": -0.3, "lengths_Å": {"Si85–F147": 1.96, "O149–H148": 1.07, "O138–H150": 1.44, "F147–H148": 1.35, "O149–H150": 1.07, "Si85–O138": 1.67}, "angles_deg": {"H148–F147–Si85": 116, "O138–Si85–F147": 81, "F147–H148–O149": 152, "H150–O149–H148": 91, "O149–H150–O138": 149, "Si85–O138–H150": 127}, "imaginary_wavenumber_per_cm": 354, "stiff_vibrations_per_cm": [1357, 1464, 1644, 2114, 2543, 3483, 3785], "bonded_neighbours_Å": {"Si85": "F146 1.60, F147 1.96, O78 1.62, O138 1.67, O77 1.68", "O138": "H145 0.98, Si85 1.67", "F147": "Si85 1.96", "H148": "O149 1.07", "O149": "H151 0.97, H148 1.07, H150 1.07", "H150": "O149 1.07"}, "bader_charges_e": {"Si85": 3.27, "O138": -1.47, "F147": -0.81, "H148": 0.71, "O149": -1.29, "H150": 0.7}, "gap_eV": {"r²SCAN+rVV10": 6.25, "HSE06-D3(BJ)": 7.35}, "dipole_e_Å": 0.44}, {"state": "intermediate 1", "is": "a minimum", "energy_eV": -0.66, "lengths_Å": {"Si85–F147": 1.7, "O149–H148": 0.96, "O138–H150": 1.04, "F147–H148": 3.25, "O149–H150": 1.46, "Si85–O138": 1.75}}, {"state": "intermediate 2", "is": "a minimum", "energy_eV": -0.98, "lengths_Å": {"Si85–F147": 1.62, "O149–H148": 0.96, "O138–H150": 1.02, "F147–H148": 3.97, "O149–H150": 1.53, "Si85–O138": 1.86}}, {"state": "saddle 2", "is": "a saddle", "energy_eV": -0.74, "lengths_Å": {"Si85–F147": 1.58, "O149–H148": 0.96, "O138–H150": 0.98, "F147–H148": 3.87, "O149–H150": 1.83, "Si85–O138": 2.63}, "angles_deg": {"H148–F147–Si85": 126, "O138–Si85–F147": 72, "F147–H148–O149": 6, "H150–O149–H148": 120, "O149–H150–O138": 153, "Si85–O138–H150": 105}, "stiff_vibrations_per_cm": [1605, 1643, 3467, 3540, 3769, 3829], "bonded_neighbours_Å": {"Si85": "F147 1.58, F146 1.59, O77 1.60, O78 1.62", "O138": "H145 0.97, H150 0.98", "F147": "Si85 1.58", "H148": "O149 0.96", "O149": "H148 0.96, H151 0.98", "H150": "O138 0.98"}, "bader_charges_e": {"Si85": 3.27, "O138": -1.31, "F147": -0.84, "H148": 0.61, "O149": -1.27, "H150": 0.67}, "gap_eV": {"r²SCAN+rVV10": 5.82, "HSE06-D3(BJ)": 7.06}, "dipole_e_Å": 0.18}, {"state": "the path's end", "is": "a minimum", "energy_eV": -1.09, "lengths_Å": {"Si85–F147": 1.57, "O149–H148": 0.96, "O138–H150": 0.96, "F147–H148": 3.81, "O149–H150": 4.34, "Si85–O138": 4.31}, "stiff_vibrations_per_cm": [1648, 1659, 3417, 3547, 3815, 3855], "bonded_neighbours_Å": {"Si85": "F147 1.57, F146 1.59, O78 1.60, O77 1.60", "O138": "H150 0.96, H145 0.98", "F147": "Si85 1.57", "H148": "O149 0.96", "O149": "H148 0.96, H151 0.98", "H150": "O138 0.96"}, "bader_charges_e": {"Si85": 3.27, "O138": -1.3, "F147": -0.84, "H148": 0.65, "O149": -1.33, "H150": 0.65}, "gap_eV": {"r²SCAN+rVV10": 6.25, "HSE06-D3(BJ)": 7.44}, "dipole_e_Å": 0.15}, {"state": "the surface after the step", "is": "a minimum", "lengths_Å": {"Si85–F147": 1.58}, "bonded_neighbours_Å": {"Si85": "F147 1.58, F146 1.58, O77 1.60, O78 1.60", "F147": "Si85 1.58"}, "bader_charges_e": {"Si85": 3.27, "F147": -0.84}, "gap_eV": {"r²SCAN+rVV10": 6.22, "HSE06-D3(BJ)": 7.41}, "band_edges_from_the_vacuum_eV": {"r²SCAN+rVV10": {"highest_filled": -8.16, "lowest_empty": -1.94}, "HSE06-D3(BJ)": {"highest_filled": -9.09, "lowest_empty": -1.68}}, "dipole_e_Å": -0.08}, {"state": "the first leaving gas", "is": "a molecule of H₂O", "lengths_Å": {"O138–H150": 0.96}, "stiff_vibrations_per_cm": [1629, 3778, 3882], "bonded_neighbours_Å": {"O138": "H150 0.96, H145 0.96", "H150": "O138 0.96"}, "bader_charges_e": {"O138": -1.24, "H150": 0.62}, "homo_lumo_gap_eV": {"r²SCAN+rVV10": 7.2, "HSE06-D3(BJ)": 7.95}}, {"state": "the second leaving gas", "is": "a molecule of H₂O", "lengths_Å": {"O149–H148": 0.96}, "stiff_vibrations_per_cm": [1632, 3780, 3883], "bonded_neighbours_Å": {"H148": "O149 0.96", "O149": "H148 0.96, H151 0.96"}, "bader_charges_e": {"H148": 0.61, "O149": -1.22}, "homo_lumo_gap_eV": {"r²SCAN+rVV10": 7.19, "HSE06-D3(BJ)": 7.95}}]}, "structures": {"about": "Positions in Å of the reacting groups and the atoms that hold them, with the vacuum along +z. The minima and saddles are r²SCAN+rVV10's. The slab is periodic in its plane, so two bonded atoms may be printed a cell apart.", "the path's start": "O77 -4.97 10.18 13.05; O78 -2.66 11.21 13.73; Si85 -3.93 10.37 14.26; O138 -3.37 9.03 14.94; H145 -3.87 8.21 15.03; F146 -4.65 11.27 15.36; F147 -1.37 9.07 17.47; H148 -1.89 8.24 17.47; O149 -2.59 6.93 17.54; H150 -3.24 6.73 16.84; H151 -3.01 6.75 18.39", "saddle 1": "O77 -5.01 10.22 13.12; O78 -2.68 10.99 13.62; Si85 -3.95 10.36 14.42; O138 -4.03 8.76 14.90; H145 -4.80 8.27 14.57; F146 -4.81 11.40 15.29; F147 -2.70 10.42 15.93; H148 -2.65 9.33 16.72; O149 -2.72 8.27 16.87; H150 -3.36 8.16 16.03; H151 -3.21 8.05 17.67", "saddle 2": "O77 -4.99 10.09 13.19; O78 -2.68 11.16 13.69; Si85 -3.92 10.37 14.35; O138 -5.63 9.16 15.94; H145 -6.29 9.81 16.18; F146 -4.45 11.39 15.45; F147 -3.18 9.13 14.99; H148 -4.01 7.50 18.40; O149 -3.80 8.00 17.61; H150 -5.11 8.92 16.73; H151 -3.75 7.33 16.90", "the path's end": "O77 -5.04 10.13 13.07; O78 -2.68 11.14 13.69; Si85 -3.96 10.34 14.22; O138 -5.53 7.26 16.80; H145 -6.22 6.71 16.40; F146 -4.60 11.14 15.43; F147 -3.49 8.97 14.83; H148 -1.35 7.62 17.68; O149 -1.45 7.86 16.76; H150 -5.78 8.17 16.61; H151 -2.19 7.32 16.41"}, "run_times": ["search for the step's paths with the learned potential PET-MAD and D3(BJ) (151 atoms): 12,893 s on 16 vCPUs (AMD EPYC).", "starts for a second search with the learned potential PET-MAD and D3(BJ) (151 atoms): 581 s on 8 vCPUs (AMD EPYC).", "searches for saddles and their ends with a learned potential, and not DFT (151 atoms): 120 s on one shared H100.", "single points on a second search's paths with the learned potential PET-MAD and D3(BJ) (151 atoms): 206 s on 4 vCPUs (Intel Xeon).", "search for the lowest product with the learned potential PET-MAD and D3(BJ), 2 runs (148 to 151 atoms): 429 to 546 s each on 16 vCPUs (AMD EPYC).", "first guesses at the step's saddles with the learned potential PET-MAD and D3(BJ) (148 atoms): 558 s on 16 vCPUs (AMD EPYC).", "relaxations with a learned potential, and not DFT (145 atoms): 20 s on one shared H100.", "checks of the proposed structures with the learned potential PET-MAD and D3(BJ) (148 atoms): 46 s on 8 vCPUs (AMD EPYC).", "search for adsorbed complexes with the learned potential PET-MAD and D3(BJ), 2 runs (151 atoms): 1,167 to 1,229 s each on 16 vCPUs (AMD EPYC).", "single points of a molecule or a capped cluster in HSE06-D3(BJ), ωB97M-V, r²SCAN+rVV10, in a triple-zeta basis, in PySCF, 10 runs (2 to 13 atoms): 8 to 96 s each on 8 vCPUs (AMD EPYC, Intel Xeon).", "CCSD(T) of a molecule or a capped cluster in a triple-zeta basis, with MP2 in a quadruple-zeta one, in PySCF, 6 runs (2 to 8 atoms): 6 to 42 s each on 8 vCPUs (AMD EPYC, Intel Xeon).", "CCSD(T) of a molecule or a capped cluster in a triple-zeta basis, with MP2 in a quadruple-zeta one, in PySCF, 4 runs (13 atoms): 182 to 216 s each on 16 vCPUs (AMD EPYC)."]}